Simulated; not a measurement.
{"formula": "K2Co2PdO6", "space_group": "C2/m", "property": "orbital make-up of the electronic states", "method": {"name": "r²SCAN+U (U = 2.3 eV on Co), with Löwdin's projections of the states", "program": "our DFT code", "known_error": "In our tests on eleven compounds of Cr to Ni, VASP's U, which acts on other orbitals than our DFT code's, gave the d states 1 to 9 points more of the valence edge, in one made the lowest empty state another band's, and moved the d states' centre up by up to 0.4 eV and the anion's p down by up to 0.6 in the five where those were compared, while another choice of orbitals often changes a share by 10 to 60% of itself."}, "notes": ["Our DFT code projects the states on free atoms' orbitals, made orthogonal by Löwdin's method, and our own script averages over energy, so counts and shares are approximate.", "A shell's centre is the mean energy of the middle 80% of its filled states, over all its element's atoms, and its marks are the means around their 10% and 90% points. Its count includes its share of the bonds, so a formally empty shell has one too.", "What a shell has below the lowest energy that is counted, as in the 2s bands of N, O and F, is left out, so its count can be short.", "Energies are from the valence-band top, and states are counted down to −12 eV, or −17 for K 3p. A shell may have gaps between its marks, so its centre is a mean and needn't be a level. Weight in a distant band can pull a mark far out, and the centre too.", "The U lowers the filled states of the shell that it acts on and raises the empty ones, so these figures depend on its size.", "The shares of the highest filled and the lowest empty state are means over any states that are degenerate with them. Those within 0.3 eV can differ, since a flatter band nearby can outweigh that state.", "The rest of the states lies in shells that aren't named, such as most elements' outer s, or in no orbital, as between the atoms. Most metals' empty p shells aren't projected on, so their neighbours' counts and shares take in part of that weight.", "The remaining notes are on the crystal's structure and ground state.", "In a compound of low-spin Fe, Co or Ni without moments, the gap in r²SCAN+U can be too wide as well as too narrow."], "structure": {"cell": {"a": 5.079, "b": 8.812, "c": 6.277, "beta": 105.48}, "sites": [["K", "4g", 0, 0.1662, 0], ["Co", "4h", 0, 0.3338, 0.5], ["Pd", "2c", 0, 0, 0.5], ["O", "4i", 0.2908, 0, 0.3363], ["O", "8j", 0.2256, 0.1719, 0.6625]], "relaxed_in": "r²SCAN+U (U = 2.3 eV on Co)", "starting_structure": "a guess, made by putting other elements into another crystal's structure, and relaxing or resizing it with learned potentials"}, "values": {"filled_shells": {"K 3p": {"electrons_per_atom": 5.9, "centre_eV": -12.87, "lower_mark_eV": -13.6, "upper_mark_eV": -12.3}, "Co 3d": {"electrons_per_atom": 7.2, "centre_eV": -1.91, "lower_mark_eV": -4.7, "upper_mark_eV": -0.4}, "Pd 4d": {"electrons_per_atom": 7.9, "centre_eV": -3.62, "lower_mark_eV": -5.9, "upper_mark_eV": -0.7}, "O 2p": {"electrons_per_atom": 5.0, "centre_eV": -3.05, "lower_mark_eV": -5.6, "upper_mark_eV": -0.7}}, "shares_within_0.3_eV_of_the_valence_band_top_percent": {"Co 3d": 45, "O 2p": 43, "Pd 4d": 9, "the rest": 3}, "shares_within_0.3_eV_of_the_conduction_band_bottom_percent": {"O 2p": 46, "Pd 4d": 39, "Co 3d": 7, "the rest": 8}, "shares_of_the_highest_filled_state_percent": {"O 2p": 46, "Co 3d": 41, "Pd 4d": 10, "the rest": 2}, "shares_of_the_lowest_empty_state_percent": {"O 2p": 38, "Pd 4d": 36, "Co 3d": 15, "the rest": 11}}, "ground_state": {"method": "r²SCAN+U", "program": "our DFT code", "energy_above_hull_meV_per_atom": 0, "magnetic_order": "none"}, "notes_on_the_results": {"notes": ["The highest energy at which K 3p holds most of the states is −12.21 eV, and the next band begins 5.70 eV above that."]}, "run_times": {"this_property": ["Our DFT code, r²SCAN+U single point with density of states (11 atoms, 144 k-points, 1,521-point k-mesh for the density of states): 12 s on 16 vCPUs (AMD EPYC)."]}}